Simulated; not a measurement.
{"formula": "PbSiO3", "space_group": "P2/c", "property": "relaxed structure and ground state", "method": {"name": "PBEsol", "program": "dft", "in_general": "The crystal is relaxed with density functional theory in a plane-wave PAW code, using PBEsol, a GGA functional, with spin. DFT starts from a learned potential's guess (PET-MAD or PET-OMat) where that lies near the starting structure, and from the starting structure too where the guess goes far. A few collinear magnetic orders are tried wherever a moment survives, and the relaxation keeps the starting symmetry unless such an order lowers it. All this is at 0 K, for perfectly ordered crystals, without zero-point energy, spin–orbit coupling, a Hubbard U or long-range dispersion forces.", "caveats": ["Spin–orbit coupling, which is left out, may narrow this gap. In our tests on 186 insulators with lead, pooled over methods from PBE and r²SCAN to hybrids and G₀W₀, it took 0.3 eV off the gap in the median, and up to 1.4."]}, "values": {"volume_Å3_per_atom": 14.88, "density_g_per_cm3": 6.32, "formation_energy_eV_per_atom": -2.211, "band_gap_eV": 3.09, "least_direct_gap_eV": 3.09, "magnetic_order": "none"}, "structure": {"cell": {"a": 11.202, "b": 7.046, "c": 12.988, "beta": 119.46}, "sites": [["Pb", "4g", 0.1273, 0.4433, 0.1749], ["Pb", "4g", 0.1984, 0.1925, 0.9021], ["Pb", "4g", 0.4364, 0.1184, 0.3468], ["Si", "4g", 0.1385, 0.0933, 0.6091], ["Si", "4g", 0.2484, 0.3218, 0.4626], ["Si", "4g", 0.4635, 0.3723, 0.8466], ["O", "2a", 0, 0, 0], ["O", "2f", 0.5, 0.7289, 0.25], ["O", "4g", 0.0987, 0.2126, 0.6966], ["O", "4g", 0.1382, 0.4588, 0.3574], ["O", "4g", 0.183, 0.266, 0.5479], ["O", "4g", 0.2472, 0.0764, 0.1673], ["O", "4g", 0.2805, 0.1312, 0.4111], ["O", "4g", 0.3622, 0.4477, 0.2898], ["O", "4g", 0.3876, 0.4476, 0.544], ["O", "4g", 0.4013, 0.2066, 0.8939]], "relaxed_in": "PBEsol", "starting_structure": "a measured one from the Crystallography Open Database", "before_relaxation": {"space_group": "P2/c", "cell": {"a": 11.23, "b": 7.08, "c": 12.951, "beta": 119.57}, "sites": [["Pb", "4g", 0.1292, 0.4333, 0.1739], ["Pb", "4g", 0.199, 0.1959, 0.9001], ["Pb", "4g", 0.4373, 0.1143, 0.3469], ["Si", "4g", 0.1378, 0.093, 0.6086], ["Si", "4g", 0.2494, 0.3176, 0.4616], ["Si", "4g", 0.4641, 0.3746, 0.8461], ["O", "2a", 0, 0, 0], ["O", "2f", 0.5, 0.7249, 0.25], ["O", "4g", 0.1005, 0.2065, 0.6964], ["O", "4g", 0.1399, 0.4503, 0.3538], ["O", "4g", 0.1842, 0.2542, 0.5424], ["O", "4g", 0.2501, 0.0735, 0.171], ["O", "4g", 0.289, 0.1272, 0.4159], ["O", "4g", 0.3626, 0.4442, 0.2868], ["O", "4g", 0.3838, 0.4403, 0.5419], ["O", "4g", 0.3999, 0.2125, 0.8929]]}}, "measured": ["Measured at an unlisted temperature: a = 11.230 Å, b = 7.080 Å, c = 12.951 Å and β = 119.57° (Boucher and Peacor, Zeitschrift für Kristallographie 126, 98, 1968; COD 9008141). The relaxed volume is 0.3% smaller. In the measured cell, the relaxed fractional coordinates put every atom within 0.12 Å of its measured place."], "notes_on_the_results": {"notes": ["Relaxed PbSiO₃: space group P2/c, 60 atoms in the primitive cell, 14.88 Å³ per atom, 6.32 g/cm³", "Neighbours: Pb1 has 6 O (3 at 2.30 to 2.48 and 3 at 2.79 to 2.94 Å) [2 more O at 3.47 to 3.48 Å]. Pb2 and Pb3 have 5 O (4 at 2.27 to 2.54 and 1 at 2.92 to 3.00 Å) [more O from 3.24 Å]. Si1, Si2 and Si3 have 4 O at 1.61 to 1.66 Å [SiO₄ tetrahedron, angles 102 to 117°]. O1 has 2 Si at 1.64 Å (180° apart). O2 and O9 have 2 Si at 1.65 to 1.66 Å (128 to 129° apart). O3 and O10 have 1 Si at 1.63 to 1.64 Å and 3 Pb (2 at 2.33 to 2.48 and 1 at 2.92 to 3.00 Å). O4 has 1 Si at 1.63 Å and 3 Pb (1 at 2.32, 1 at 2.54 and 1 at 2.79 Å). O5 has 2 Si at 1.65 and 1.66 Å (147° apart) and 1 Pb at 2.88 Å. O6 has 1 Si at 1.61 Å and 2 Pb at 2.27 and 2.94 Å. O7 and O8 have 1 Si at 1.62 Å and 2 Pb at 2.28 to 2.45 Å. The shortest Si–Si distance is 2.97 Å, Pb–Si 3.39 Å and Pb–Pb 3.45 Å.", "Formation energy: −2.211 eV per atom, from fcc Pb (space group Fm-3m), Si (space group Fd-3m) and O₂ molecules.", "Magnetism: no moments survive from a start with parallel spins.", "Band gap (PBEsol): 3.09 eV, direct, at the zone-boundary point k = (0.5, 0.5, 0). The valence bands are as high at a point near k = (0.1, 0.5, −0.53), to within 0.01 eV. Spin–orbit coupling, which is left out, may narrow this gap. In our tests on 186 insulators with lead, pooled over methods from PBE and r²SCAN to hybrids and G₀W₀, it took 0.3 eV off the gap in the median, and up to 1.4. Here k is in the reciprocal axes of the conventional cell."]}, "run_times": {"this_calculation": ["The learned potential PET-MAD, first guess at the structure, which DFT may not use (60 atoms): 14 s on 4 vCPUs (Intel Xeon).", "PBEsol single point, 2 runs (60 atoms): 56 s (48 k-points) and 78 s (12 k-points, spin-polarised) on 16 vCPUs (Intel Xeon).", "PBEsol relaxation (60 atoms, 12 k-points, 6 steps): 39 s on 16 vCPUs (Intel Xeon).", "PBEsol single point with band energies, 4 runs (60 atoms, 12 k-points): from 29 s (bands at 11 k-points) to 38 s (bands at 33 k-points) on 16 vCPUs, summing to 2.2 min.", "Together these used 82 vCPU-minutes."]}}